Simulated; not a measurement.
{"formula": "Tl2HgPaI6", "space_group": "R3", "property": "Bader charges", "method": {"name": "r²SCAN+rVV10, with Bader's analysis of the density", "program": "our DFT code", "known_error": "In our tests on over 100 crystals, our DFT code's and VASP's mean charges of an element differed by 0.01 e in the median, and by about 0.3 e at most, in perchlorates, where our DFT code's match a calculation with all the electrons."}, "notes": ["A Bader charge is not an oxidation state: in a salt it's usually smaller, and in an alloy it also counts how the atoms share the space.", "Our own script averages the atoms' charges, and gives any maximum of the density on a bond between two like atoms of a non-metal or metalloid to those atoms.", "The values leave out spin–orbit coupling.", "The remaining notes are on the crystal's structure and ground state.", "Few compounds of Pa have been made, so a missing competing phase is likelier than usual.", "A partly filled 5f shell has several states in r²SCAN, and a calculation can end in one that is up to 0.1 eV per atom above the lowest, with another gap and another ranking of the magnetic orders.", "r²SCAN puts the filled 5f levels of protactinium too high and the empty ones too low, so the real gap may be much wider than r²SCAN's, as it was by 1.5 to 2 eV in our tests of three dioxides.", "With spin–orbit coupling a gap in r²SCAN+rVV10 is usually too narrow, so it needn't be nearer the real one than the gap without.", "r²SCAN+rVV10 can choose the wrong magnetic order, or give one to a crystal that really has none."], "caution": "The crystal's structure or ground state is in some doubt; see the notes after the results.", "structure": {"cell": {"a": 8.192, "c": 24.413}, "sites": [["Tl", "3a", 0, 0, 0], ["Tl", "3a", 0, 0, 0.4734], ["Hg", "3a", 0, 0, 0.1415], ["Pa", "3a", 0, 0, 0.6429], ["I", "9b", 0.0093, 0.6263, 0.2385], ["I", "9b", 0.0655, 0.3449, 0.3823]], "relaxed_in": "r²SCAN+rVV10", "starting_structure": "a calculated one from the Alexandria database"}, "values": {"mean_charges_e": {"Tl": 0.61, "Hg": -0.01, "Pa": 2.09, "I": -0.55}, "mean_basin_volumes_Å3": {"Tl": 32.9, "Hg": 46.6, "Pa": 22.4, "I": 52.2}}, "ground_state": {"method": "r²SCAN+rVV10", "program": "our DFT code", "energy_above_hull_meV_per_atom": 97, "magnetic_order": "ferromagnetic", "kind_of_order_is_decided_in_this_method": false}, "notes_on_the_results": {"notes": ["The basins leave out 5% of the cell, where the density is under 0.001 electrons per bohr³.", "The remaining notes are on the crystal's structure and ground state.", "The crystal's relaxation moved far from the starting structure.", "The ground state's moments on protactinium are the spins alone, without the orbital moments that spin–orbit coupling brings. The real moments on protactinium, and their order, may be quite different, or they may vanish.", "The magnetic order is undecided, since the lowest states are too close to rank with confidence. The spins lie 8.2 Å or more apart and hardly couple, so they would be paramagnetic at all but the lowest temperatures."]}, "run_times": {"this_property": ["Our DFT code, r²SCAN+rVV10 single point with Bader charges (10 atoms, 128 k-points, spin-polarised): 42 s on 16 vCPUs (AMD EPYC)."]}}